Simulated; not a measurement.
{"formula": "Co2B", "space_group": "I4/mcm", "property": "relaxed structure and ground state", "method": {"name": "PBE", "program": "dft", "in_general": "The crystal is relaxed with density functional theory in a plane-wave PAW code, using PBE, a GGA functional, with spin. DFT starts from a learned potential's guess (PET-MAD or PET-OMat) where that lies near the starting structure, and from the starting structure too where the guess goes far. A few collinear magnetic orders are tried wherever a moment survives, and the relaxation keeps the starting symmetry unless such an order lowers it. All this is at 0 K, for perfectly ordered crystals, without zero-point energy, spin–orbit coupling, a Hubbard U or long-range dispersion forces."}, "values": {"volume_Å3_per_atom": 8.7, "density_g_per_cm3": 8.19, "formation_energy_eV_per_atom": -0.245, "band_gap_eV": 0.0, "magnetic_order": "ferromagnetic", "net_spin_moment_μB_per_formula_unit": 2.07, "largest_atomic_spin_moment_μB": 1.08}, "structure": {"cell": {"a": 4.949, "c": 4.263}, "sites": [["Co", "8h", 0.1684, 0.6684, 0], ["B", "4a", 0, 0, 0.25]], "relaxed_in": "PBE", "starting_structure": "a measured one from the Crystallography Open Database", "before_relaxation": {"space_group": "I4/mcm", "cell": {"a": 5.016, "c": 4.22}, "sites": [["Co", "8h", 0.1663, 0.6663, 0], ["B", "4a", 0, 0, 0.25]]}}, "measured": ["Measured at an unlisted temperature: a = 5.016 Å and c = 4.220 Å (Anisotropy in single-crystal refractory compounds, Proceedings of an international symposium 1, 3, 1968; COD 1511063). The relaxed volume is 1.7% smaller. In the measured cell, the relaxed fractional coordinates put every atom within 0.02 Å of its measured place."], "notes_on_the_results": {"notes": ["Relaxed Co₂B: space group I4/mcm, 6 atoms in the primitive cell, 8.70 Å³ per atom, 8.19 g/cm³", "Neighbours: Co has 4 B at 2.13 Å and 11 Co at 2.36 to 2.71 Å. B has 8 Co at 2.13 Å and 2 B at 2.13 Å.", "Formation energy: −0.245 eV per atom, from ferromagnetic hcp Co (space group P6_3/mmc) and α-rhombohedral B (space group R-3m).", "Magnetism: ferromagnetic, with a net moment of 2.07 μB per formula unit (μ₀M = 0.925 T). The moments within atomic spheres, whose radii are about 0.4 of each atom's shortest bond and so grow with it, are Co 1.08, B −0.05 μB.", "This is the lowest state found from ten collinear starts. On the structure relaxed from parallel spins, rougher runs with fewer k-points give the states these energies in meV per Co, by the share of Co–Co pairs that are opposed: parallel, 0; none at 2.36 Å, half at 2.42 Å and half at 2.60 Å, +42; none at 2.36 Å, half at 2.42 Å and none at 2.60 Å, +47; none at 2.36 Å, none at 2.42 Å and all at 2.60 Å (0.7 μB on Co), +58; all at 2.36 Å, none at 2.42 Å and half at 2.60 Å (0.7 μB on Co), +69. With each relaxed and with the full k-points, the best other state lies 32 meV per Co higher. The list leaves out further states, from +71 up.", "Band gap (PBE): none, so it is a metal. The density of states at the Fermi level, averaged over about 0.1 eV, is 0.97 per eV per atom. Its spin polarisation is 47%, in favour of the minority spin."]}, "run_times": {"this_calculation": ["PBE single point, 10 runs: from 7 s (6 atoms, 192 k-points, spin-polarised) to 27 s (24 atoms, 144 k-points, spin-polarised, light settings) on 4 vCPUs (Intel Xeon), summing to 2.3 min.", "PBE single point (12 atoms, 864 k-points, spin-polarised): 7 s on 16 vCPUs (AMD EPYC).", "PBE relaxation (6 atoms, 9×9×9 k-mesh, spin-polarised, 8 steps): 20 s on 4 vCPUs (Intel Xeon).", "PBE relaxation, 2 runs (12 atoms, 360 k-points, spin-polarised): 6 s (6 steps) and 7 s (7 steps) on 16 vCPUs (AMD EPYC).", "PBE single point, 2 runs (spin-polarised, light settings): 49 s (6 atoms, 576 k-points) and 1.8 min (12 atoms, 288 k-points) on 4 vCPUs (Intel Xeon).", "PBE single point (6 atoms, 576 k-points, spin-polarised, light settings): 9 s on 16 vCPUs (AMD EPYC).", "PBE single point with band energies (6 atoms, 12×12×12 k-mesh, bands at 349 k-points, spin-polarised): 21 s on 4 vCPUs (Intel Xeon).", "Together these used 30 vCPU-minutes."]}}